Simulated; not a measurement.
{"formula": "Be", "space_group": "P6_3/mmc", "property": "the optical frequencies, with the atoms that move in each", "method": {"name": "lattice dynamics at Γ, starting from the crystal as relaxed in vdW-DF3-opt2", "program": "VASP 6.6.1", "run_in": "vdW-DF3-opt2", "as_run": ["VASP calculated the vibrations at Γ from displacements in vdW-DF3-opt2, for the relaxed crystal."], "in_general": "The harmonic frequencies at the zone centre of the primitive cell are calculated in the ground state's own method and magnetic order, for a metal or an insulator. They leave out the longitudinal shift, anharmonicity and the rest of the zone, so they can't show that a crystal is stable. Against 15 or more crystals' measurements, r²SCAN's and HSE06's highest frequency was typically 2 or 3% off, more if soft. Our DFT code gives the force constants, or VASP the forces on displaced atoms, from which our own scripts take them. The scripts impose the crystal's symmetry and the acoustic sum rule, and find the modes."}, "notes": ["VASP calculated the vibrations at Γ from displacements in vdW-DF3-opt2, for the relaxed crystal."], "structure": {"cell": {"a": 2.257, "c": 3.546}, "sites": [["Be", "2c", "1/3", "2/3", 0.25]], "relaxed_in": "vdW-DF3-opt2", "starting_structure": "a measured one from the Crystallography Open Database"}, "values": {"lowest_optical_vibration_at_Γ_in_cm⁻¹": 472, "highest_vibration_at_Γ_without_the_longitudinal_shift_in_cm⁻¹": 697}, "notes_on_the_results": {"notes": ["Optical vibrations at Γ in cm⁻¹: 472 (×2), 697.", "The root mean square of all the frequencies at Γ, with the three acoustic ones as zero, is 394 cm⁻¹."]}, "run_times": {"this_calculation": ["VASP, vdW-DF3-opt2 forces in one displaced cell for Γ phonons, 2 runs (2 atoms, 15,979 k-points): 29 to 43 s each on 16 vCPUs."]}}